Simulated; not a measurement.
{"formula": "SmFeO3", "space_group": "Pnma", "property": "dielectric response", "method": {"name": "r²SCAN+U (U = 2.5 eV on Fe) finite displacements for the vibrations and the Born charges, by forces and Berry phases, and HSE06 perturbation theory for the electronic permittivity, at 0 K, in its magnetic order", "program": "our DFT code", "known_error": "In our tests of this method on magnetic insulators in which HSE06 gave a value, most of them with a U, the electronic permittivity was typically 5% from the measured one (12 crystals, whose mean errors reached 10%), and the static one typically 7% (15, many measured at room temperature, whose mean errors reached 21%), but no tested crystal had 4f in the core."}, "notes": ["Perturbation theory here doesn't take r²SCAN with spin, so the electronic permittivity is HSE06's, on the same structure.", "The indices and the reflectance, at normal incidence, hold well below the gap and above the vibrations, and the polarisability is by Clausius and Mossotti's relation. A single permittivity is a mean over directions, and the single index and the reflectance follow from the mean electronic permittivity. The principal indices are listed lowest first, and the birefringence is their spread.", "Tensors have x along a and y in the plane of a and b, and a Born tensor is that of the atom at its site's listed position, with a row for each direction of the field. An element's sites are numbered in the structure's order.", "The listed frequencies are harmonic, at Γ and transverse, with each degenerate set given once. Stability away from Γ wasn't calculated.", "The remaining notes are on the crystal's structure and ground state.", "Sm is calculated as trivalent, with its 4f electrons held in the core, so their moment and levels are left out. Its PAW file is pslibrary's, regenerated with an added f projector that was set by agreement with VASP.", "Sm's empty 4f level may really lie below the conduction band, and narrow the gap.", "In our tests on oxides, the gap in r²SCAN with a U missed measured ones by 0.5 eV on average, and was about as often too wide as too narrow.", "r²SCAN+U can choose the wrong magnetic order, or give one to a crystal that really has none."], "caution": "The crystal's structure or ground state is in some doubt; see the notes after the results.", "values": {"static_permittivity": 23.9, "electronic_permittivity": 5.07, "ionic_permittivity": 18.8, "refractive_index": 2.25, "principal_refractive_indices": [2.232, 2.257, 2.268], "birefringence": 0.036, "reflectance_below_the_gap": 0.148, "electronic_polarisability_Å3_per_formula_unit": 8.03, "static_permittivity_tensor": [[23.0, 0, 0], [0, 23.2, 0], [0, 0, 25.4]], "electronic_permittivity_tensor": [[5.14, 0, 0], [0, 4.98, 0], [0, 0, 5.1]], "born_charges_e": [{"site": "Sm", "mean": 3.97, "tensor": [[4.03, 0, -0.16], [0, 3.75, 0], [-0.28, 0, 4.13]]}, {"site": "Fe", "mean": 3.98, "tensor": [[4.05, -0.13, 0], [-0.1, 3.98, 0.07], [-0.21, -0.22, 3.92]]}, {"site": "O1", "mean": -2.66, "tensor": [[-2.16, 0, 0.36], [0, -3.26, 0], [0.29, 0, -2.57]]}, {"site": "O2", "mean": -2.64, "tensor": [[-2.96, 0.15, -0.48], [0.17, -2.23, 0.05], [-0.48, 0.09, -2.74]]}], "infrared_active_frequencies_cm-1": [107, 115, 167, 172, 177, 193, 242, 256, 274, 284, 293, 307, 307, 324, 335, 343, 349, 386, 420, 479, 496, 516, 529, 533, 545], "permittivity_that_each_adds": [0.06, 0.08, 0.25, 2.09, 1.98, 0.39, 1.86, 2.73, 1.81, 0.64, 0.7, 0.12, 2.53, 0.01, 0.02, 1.58, 0.33, 0.88, 0.23, 0.02, 0.01, 0.18, 0.0, 0.22, 0.09], "other_optical_frequencies_cm-1": [89, 111, 111, 136, 141, 156, 161, 168, 203, 236, 248, 252, 282, 308, 322, 324, 350, 353, 355, 387, 417, 424, 425, 457, 468, 475, 495, 519, 523, 605, 625, 655], "highest_polar_longitudinal_frequency_cm-1": 653}, "measured": ["Measured: highest zone-centre phonon 640.5 cm⁻¹ (powder, 80 K, Raman)."], "structure": {"cell": {"a": 5.626, "b": 7.716, "c": 5.384}, "sites": [["Sm", "4c", 0.061, 0.25, 0.5157], ["Fe", "4a", 0, 0, 0], ["O", "4c", 0.4697, 0.25, 0.4024], ["O", "8d", 0.2012, 0.5512, 0.3]], "relaxed_in": "r²SCAN+U (U = 2.5 eV on Fe)", "starting_structure": "a measured one from the Crystallography Open Database"}, "ground_state": {"method": "r²SCAN+U", "program": "our DFT code", "energy_above_hull_meV_per_atom": 0, "magnetic_order_without_4f_moments": "antiferromagnetic"}, "notes_on_the_results": {"notes": ["Of the 18.8 that the ions add to the mean permittivity, 2.73 comes from the vibration at 256 cm⁻¹ (kinetic energy 63% Fe and 34% O), 2.53 from that at 307 cm⁻¹ (60% Fe and 37% O) and 2.09 from that at 172 cm⁻¹ (48% O, 34% Fe and 18% Sm). The lowest vibration that adds 0.1 or more is at 167 cm⁻¹ (74% Fe and 18% Sm), and adds 0.25. The polar vibrations' mean frequency, weighted by what each adds and taken over inverse squares, is 240 cm⁻¹.", "The lowest optical vibration's kinetic energy is 85% Sm, and the highest one's 100% O.", "The structure's symmetry forbids piezoelectricity.", "For comparison, the crystal was relaxed again and calculated wholly in PBEsol, with a U of 3.5 eV on Fe. Its volume there is 1.2% smaller. Its gap on the k-mesh is then 2.04 eV. That gives a mean electronic permittivity of 6.53 and a static one of 26.9, with the lowest vibration at 85 cm⁻¹. That relaxation, and any run in PBEsol with phonons or Berry phases, count in this record's times, but not in its values.", "The remaining notes are on the crystal's structure and ground state.", "Learned potentials relaxed some other structures of this formula and put them higher, and DFT didn't calculate them, so one may still be lower."]}, "run_times": {"this_property": ["Our DFT code, r²SCAN+U finite-difference Γ-point phonons with their ground state (20 atoms, 72 k-points, spin-polarised): 15 min on 16 vCPUs (Intel Xeon).", "Our DFT code, r²SCAN+U single point with Berry-phase polarisation, 18 runs (20 atoms, 120 k-points, spin-polarised): 14 to 52 s each on 16 vCPUs (Intel Xeon), summing to 10 min.", "Our DFT code, HSE06 single point (20 atoms, 24 k-points, spin-polarised): 2.9 min on 16 vCPUs (Intel Xeon).", "Our DFT code, HSE06 DFPT permittivity and Born charges with their ground state (20 atoms, 24 k-points, spin-polarised): 10 min on 32 vCPUs (Intel Xeon).", "Our DFT code, PBEsol+U single point (20 atoms, 36 k-points, spin-polarised): 16 s on 4 vCPUs (AMD EPYC).", "Our DFT code, PBEsol+U single point (20 atoms, 180 k-points, spin-polarised): 26 s on 16 vCPUs (AMD EPYC).", "Our DFT code, PBEsol+U relaxation (20 atoms, 36 k-points, spin-polarised, 6 steps): 33 s on 16 vCPUs (AMD EPYC).", "Our DFT code, PBEsol+U single point with band energies, 2 runs (20 atoms, 180 k-points, spin-polarised): 16 s (bands at 20 k-points) and 40 s (bands at 102 k-points) on 16 vCPUs (AMD EPYC).", "Our DFT code, PBEsol+U DFPT Γ-point phonons, permittivity and Born charges with their ground state (20 atoms, 72 k-points, 288-point k-mesh for the field's response in a reduced basis, spin-polarised): 26 min on 16 vCPUs (Intel Xeon).", "Together these used 20 vCPU-hours."]}}